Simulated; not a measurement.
{"material": "A free film of monoclinic (P2₁/c) ZrO2 with (101) faces, 8 layers of cations thick, at its crystal's own lattice, with 3 × (H2O taken up) on each face of the cell", "series": ["A free film of monoclinic (P2₁/c) ZrO2 with (101) faces, 8 layers of cations thick, at its crystal's own lattice, with both faces ended alike. What changes is the ending.", "A free film of ZrO2 with faces that come from the fluorite cube's {110}, 8 layers of cations thick, at its crystal's own lattice, with 3 × (H2O taken up) on each face of the cell. What changes is the phase and its face.", "A free film of a compound in the phase monoclinic (P2₁/c) with (101) faces, 8 layers of cations thick, at its crystal's own lattice, with 3 × (H2O taken up) on each face of the cell. What changes is the compound.", "A free film of monoclinic (P2₁/c) ZrO2 with (101) faces, 8 layers of cations thick, at its crystal's own lattice, with n × (H2O taken up) on each face of the cell. What changes is the number n."], "method": "Plane-wave PAW DFT in VASP 6.6.1, with static nuclei and a 600 eV cutoff, on a neutral periodic film of Zr16O38H12 with 14 Å of vacuum and a dipole correction. It was cut from the crystal's r²SCAN+rVV10 structure (indexed on a cell of 5.130, 5.234 and 5.291 Å at 90.0°, 99.1° and 90.0°), with a face of 5.234 × 7.933 Å at 90.0°. Energies are on a 2×1 k-mesh that is shifted off Γ. Levels are on a 2×2 one with Γ, which can miss a band's edge, and so are HSE06's energies, as differences from r²SCAN+rVV10's. One-shot HSE06 is HSE06's energy and levels on r²SCAN+rVV10's orbitals, without self-consistency. There is no vibrational energy, substrate or electrode. The learned potential PET-MAD, with an electrostatic term of ours, relaxed 1314 arrangements of a face on 3 cuts of the crystal, with the inside held, and then 96 whole films. With its steps, r²SCAN+rVV10 relaxed 7 structures, and this is the lowest that keeps the phase. The others ended +0.03, +0.04, +0.06, +0.06, +0.07 and +0.17 eV from it. No larger cell was searched, and no other phase unless the film fell into it. Every atom was free, with no symmetry. The other functionals' values are single points on that structure and on its crystal's. By our own marks, a film keeps its phase if at most a twentieth of its middle layers' bonds break, as few are new, and as vectors they lie within 0.42 Å of the crystal's on average. A bond that moves by over 1.2 Å counts as broken.", "known_errors": ["r²SCAN+rVV10's adsorption energies of water, with no vibrations, against 10 heats measured on oxides' powders: 39% off on average (our mark is 25%), and 10 are too large in size; the changes between them are 59% off (mark 50%), and 26 of 33 go the right way. This missed our marks.", "r²SCAN+rVV10's adsorption energies of water and ammonia, with no vibrations, against 6 from thermal desorption off single faces of TiO2 and MgO: 24% off on average (our mark is 25%), and 5 are too large in size; the changes between them are 40% off (mark 50%), and 6 of 6 go the right way. This met our marks.", "r²SCAN+rVV10's surface energies with water, against 7 measured on powders: 62% off on average (our mark is 25%), and 0 are too large in size; the changes between them are 92% off (mark 50%), and 13 of 17 go the right way. This missed our marks.", "The crystals' ionisation energies in HSE06, one-shot or self-consistent, against 9 from photoemission on oxides and GaN: 7% off on average (our mark is 10%), and 3 are too large in size; the changes between them are 71% off (mark 50%), and 24 of 27 go the right way. This missed our marks.", "A search with twice the effort, from another seed, found a lower form, by over 0.02 J/m², in 3 of 34 films with an ending or moved ions that keep their phase. The largest gain was 0.09 J/m², or 8% of their mean surface energy.", "The records give the forms so found, but a film with no such start may have missed as much.", "With hydrogen on the faces, the levels depend on which of several nearly tied arrangements is lowest. In 33 of our first 94 watered films with several forms, those within 0.1 eV of each other differed by over 0.5 eV in the vacuum's step, and by up to 1.9 eV, or 30% of an ionisation energy.", "In PBEsol, Quantum ESPRESSO's energies for each area differ from VASP's by 1.1% on average, in 82 of our bare films.", "On average over the 319 of our bare ZrO2 films that had both, one-shot HSE06 differs from self-consistent HSE06 by 0.2% in the energy for each area, +0.05 eV (+0.6%) in the ionisation energy and +0.12 eV (+2.4%) in the gap."], "thickness_at_the_crystal's_density_nm": 1.35, "r²SCAN+rVV10_phase": "Of the 84 bonds that its middle has as cut, it has broken 0, and it has made 0 new. As vectors they lie 0.15 Å from the crystal's. The coordination there is 6.6. So it keeps its phase.", "energies": {"about": "The film's energy over that of its crystal and the gases, for the area of its two faces, so it's their mean. The cell takes up 6 H2O, as free molecules at 0 K.", "surface_energy_J_per_m2": {"r²SCAN+rVV10": 0.065, "r²SCAN": -0.011, "PBEsol": -0.036, "LDA": -0.213, "one-shot HSE06": 0.042}, "the_compound's_usual_phase": "monoclinic (P2₁/c)", "the_film's_energy_over_that_phase's_crystal_and_the_gases_meV_per_cation": {"r²SCAN+rVV10": 21.2, "r²SCAN": -3.7, "PBEsol": -11.8, "LDA": -68.9, "one-shot HSE06": 13.5}, "coverage": "7.23 × (H2O taken up) per nm²", "energy_of_the_change_from_the_bare_film_eV": {"for": "each (H2O taken up)", "r²SCAN+rVV10": -1.61, "r²SCAN": -1.475, "PBEsol": -1.422, "LDA": -1.789, "one-shot HSE06": -1.323, "methods_agree_on_the_sign": "yes"}}, "r²SCAN+rVV10_stress": {"about": "The film's stress beyond its crystal's, as the mean of its two faces. It's positive where a face would shrink, and x is along the cell's first axis.", "surface_stress_N_per_m": {"xx": 1.32, "yy": -0.91, "xy": 0.02}}, "levels_eV": {"the_top's_vacuum_over_the_bottom's": {"r²SCAN+rVV10": -0.01, "r²SCAN": -0.01, "PBEsol": -0.01, "LDA": -0.01}, "about_the_edges": "Against the vacuum beside each face. The film's own edges are its last filled and first empty levels, wherever in the film they lie. The crystal's edges are those of the bulk, placed by the mean potential at the middle layers' cations, so they leave out surface states and confinement.", "the_film's_own_edges": {"r²SCAN+rVV10": {"top": {"ionisation_energy": 6.23, "electron_affinity": 1.7}, "bottom": {"ionisation_energy": 6.24, "electron_affinity": 1.71}, "gap": 4.53}, "one-shot HSE06": {"top": {"ionisation_energy": 6.96, "electron_affinity": 1.25}, "bottom": {"ionisation_energy": 6.97, "electron_affinity": 1.26}, "gap": 5.71}}, "the_crystal's_edges": {"r²SCAN+rVV10": {"top": {"ionisation_energy": 6.17, "electron_affinity": 2.03}, "bottom": {"ionisation_energy": 6.18, "electron_affinity": 2.04}, "gap": 4.14}, "one-shot HSE06": {"top": {"ionisation_energy": 6.91, "electron_affinity": 1.59}, "bottom": {"ionisation_energy": 6.91, "electron_affinity": 1.6}, "gap": 5.31}}, "change_in_the_crystal's_ionisation_energy_from_the_bare_film_as_the_faces'_mean": {"r²SCAN+rVV10": -0.02, "one-shot HSE06": -0.02, "methods_agree_on_the_sign": "too close to tell"}}, "r²SCAN+rVV10_structure": {"about": "Coordinations are Hoppe's effective ones, with their weighted bond lengths. An anion's charge is Bader's, with its hydrogens'. A face's anions are those down to 1.2 Å under its outer layer of cations.", "space_group_within_0.05_A": "P2_1", "its_cut_leaves_two_like_faces": true, "the_crystal": {"coordination": 6.7, "bond_A": 2.143, "bader_charge_e": 2.67, "anions": ["4 O on 3 cations at 2.10 Å, -1.31 e", "4 O on 4 cations at 2.21 Å, -1.36 e"]}, "layers_of_cations_from_the_top": {"coordination": [6.2, 6.6, 6.6, 6.6, 6.6, 6.6, 6.6, 6.2], "bond_A": [2.111, 2.146, 2.141, 2.141, 2.141, 2.141, 2.146, 2.111], "bader_charge_e": [2.68, 2.68, 2.67, 2.68, 2.68, 2.67, 2.68, 2.68]}, "spacings_between_them_A": [1.604, 1.746, 1.683, 1.715, 1.683, 1.746, 1.603], "their_changes_from_the_crystal's_percent": [-5.1, 3.4, -0.3, 1.6, -0.3, 3.4, -5.1], "each_face's_anions_and_any_foreign_ones_inside": {"top": ["2 O on 3 cations at 2.10 Å, -1.30 e", "2 OH on 1 cation at 2.07 Å, -0.69 e", "2 OH on 2 cations at 2.16 Å, -0.70 e", "1 OH2 on 1 cation at 2.38 Å, +0.02 e"], "bottom": ["2 O on 3 cations at 2.10 Å, -1.30 e", "2 OH on 1 cation at 2.07 Å, -0.69 e", "2 OH on 2 cations at 2.16 Å, -0.70 e", "1 OH2 on 1 cation at 2.38 Å, +0.02 e"]}, "cell_A": [[5.234, 0.0, 0.0], [0.0, 7.933, 0.0], [0.0, 0.0, 31.3]], "fractional_positions": {"H": "0.5235 0.4719 0.7769; 0.4996 0.9418 0.7676; 0.6476 0.6406 0.7604; 0.1524 0.3142 0.7409; 0.7917 0.1314 0.7233; 0.2420 0.1059 0.7082; 0.7418 0.3120 0.2917; 0.2913 0.2867 0.2766; 0.6519 0.1036 0.2591; 0.1470 0.7777 0.2396; 0.9988 0.4767 0.2324; 0.0227 0.9465 0.2231", "O": "0.6548 0.5169 0.7585; 0.5780 0.8706 0.7465; 0.3229 0.2704 0.7368; 0.8042 0.2176 0.7016; 0.2527 0.6012 0.6947; 0.2038 0.0194 0.6856; 0.7413 0.6237 0.6783; 0.7000 0.9510 0.6444; 0.2572 0.3429 0.6440; 0.7488 0.3565 0.6297; 0.2899 0.7712 0.6252; 0.2429 0.0892 0.5898; 0.8048 0.6949 0.5897; 0.7560 0.1071 0.5736; 0.1829 0.4946 0.5733; 0.6830 0.4394 0.5361; 0.2558 0.8291 0.5346; 0.7448 0.8505 0.5188; 0.3227 0.2334 0.5187; 0.8226 0.1854 0.4813; 0.2449 0.5683 0.4812; 0.7557 0.5896 0.4653; 0.1827 0.9791 0.4639; 0.6830 0.9236 0.4266; 0.2559 0.3115 0.4263; 0.3042 0.7239 0.4102; 0.7426 0.3294 0.4102; 0.7894 0.6470 0.3748; 0.2486 0.0618 0.3703; 0.7569 0.0753 0.3560; 0.1997 0.4673 0.3556; 0.2411 0.7943 0.3216; 0.7036 0.3986 0.3143; 0.7523 0.8171 0.3053; 0.3037 0.2006 0.2983; 0.8223 0.1476 0.2632; 0.0773 0.5478 0.2535; 0.1542 0.9014 0.2414", "Zr": "0.5273 0.4087 0.6908; 0.4681 0.8147 0.6855; 0.9636 0.1338 0.6382; 0.0380 0.5752 0.6357; 0.5419 0.8801 0.5819; 0.4600 0.3155 0.5804; 0.9567 0.6202 0.5291; 0.0415 0.0575 0.5257; 0.5412 0.3613 0.4743; 0.4568 0.7986 0.4709; 0.9596 0.1030 0.4196; 0.0418 0.5385 0.4180; 0.5376 0.8430 0.3642; 0.4635 0.2845 0.3618; 0.9676 0.6034 0.3145; 0.0270 0.0094 0.3091"}}, "run_times": ["a crystal's r²SCAN+rVV10 relaxation in VASP, with steps from PET-MAD, 10 runs (12 to 24 atoms): 274 to 1,537 s each on 16 vCPUs (AMD EPYC, Intel Xeon).", "a search of the faces with the learned potential PET-MAD, 9 runs (48 to 66 atoms): 159 to 660 s each on 16 vCPUs (AMD EPYC, Intel Xeon).", "a film's r²SCAN+rVV10 relaxation in VASP, with steps from PET-MAD, 9 runs (48 to 66 atoms): 404 to 2,184 s each on 16 vCPUs (AMD EPYC, Intel Xeon).", "relaxations with the learned potential PET-MAD, 4 runs (48 to 66 atoms): 33 to 53 s each on 8 vCPUs (AMD EPYC, Intel Xeon).", "a film's single points in VASP, in r²SCAN+rVV10, r²SCAN, PBEsol and the LDA, with Bader's charges by critic2, 2 runs (48 to 66 atoms): 501 to 1,116 s each on 16 vCPUs (AMD EPYC, Intel Xeon).", "a film's one-shot HSE06 single point in VASP, after one in r²SCAN+rVV10, 2 runs (48 to 66 atoms): 1,372 to 1,406 s each on 16 vCPUs (AMD EPYC, Intel Xeon).", "a crystal's single points in VASP, in r²SCAN+rVV10, r²SCAN, PBEsol and the LDA, with Bader's charges by critic2 (12 atoms): 164 s on 8 vCPUs (Intel Xeon).", "a crystal's one-shot HSE06 single point in VASP, after one in r²SCAN+rVV10, 2 runs (12 atoms): 175 to 197 s each on 8 vCPUs (AMD EPYC, Intel Xeon).", "a crystal's single points in VASP, in r²SCAN+rVV10, r²SCAN, PBEsol and the LDA, with Bader's charges by critic2 (12 atoms): 179 s on 16 vCPUs (AMD EPYC).", "a film's HSE06 single point in VASP, after one in r²SCAN+rVV10 (48 atoms): 3,985 s on 32 vCPUs (AMD EPYC).", "a crystal's HSE06 single point in VASP, after one in r²SCAN+rVV10 (12 atoms): 811 s on 32 vCPUs (AMD EPYC).", "a crystal's r²SCAN+rVV10 relaxation in VASP, with steps from PET-MAD, 2 runs (12 atoms): 330 to 446 s each on 8 vCPUs (Intel Xeon).", "a molecule's r²SCAN+rVV10 relaxation in VASP, and its single points in the other functionals (3 atoms): 457 s on 16 vCPUs (AMD EPYC)."]}